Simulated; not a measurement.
{"formula": "Sc8Cu2Ga", "space_group": "C2/m", "property": "electric field gradients and quadrupole couplings", "method": {"name": "r²SCAN", "program": "dft", "known_error": "These runs use the DFT code's usual PAW data, as the ground state did."}, "notes": ["The gradients are for atoms at rest. Vzz is the tensor's principal value of largest size. A coupling is the size of eQVzz/h, for the isotope's tabulated quadrupole moment Q (Stone, IAEA, INDC(NDS)-0833, 2021). A site's number counts its element's sites in the structure's order.", "The gradients are those of the magnetic state, whose order, uneven filling of the orbitals or slight distortion can give a site a gradient or an asymmetry that the structure's symmetry forbids. Where it makes a site's atoms differ, the largest is given. An NQR line leaves out the hyperfine field of that order, which would split it."], "caution": "Some of these results are doubtful; see the notes after them.", "values": {"sites": {"Sc1": {"Vzz_1e21_V_per_m2": -1.37, "asymmetry": 0.43, "isotope": "45Sc", "quadrupole_coupling_size_MHz": 7.29, "highest_NQR_line_MHz": 1.53}, "Sc2": {"Vzz_1e21_V_per_m2": 2.07, "asymmetry": 0.88, "isotope": "45Sc", "quadrupole_coupling_size_MHz": 11.0, "highest_NQR_line_MHz": 2.16}, "Sc3": {"Vzz_1e21_V_per_m2": 0.6, "asymmetry": 0.03, "isotope": "45Sc", "quadrupole_coupling_size_MHz": 3.21, "highest_NQR_line_MHz": 0.687}, "Sc4": {"Vzz_1e21_V_per_m2": 0.55, "asymmetry": 0.46, "isotope": "45Sc", "quadrupole_coupling_size_MHz": 2.91, "highest_NQR_line_MHz": 0.609}, "Cu": {"Vzz_1e21_V_per_m2": -2.69, "asymmetry": 0.69, "Vzz_axis": "at 48° to its shortest bond (to Cu)", "isotope": "63Cu", "quadrupole_coupling_size_MHz": 14.3, "highest_NQR_line_MHz": 7.71}, "Ga": {"Vzz_1e21_V_per_m2": 2.11, "asymmetry": 0.86, "isotope": "69Ga", "quadrupole_coupling_size_MHz": 8.71, "highest_NQR_line_MHz": 4.86}}}, "structure": {"cell": {"a": 17.565, "b": 3.298, "c": 8.181, "beta": 103.24}, "sites": [["Sc", "4i", 0.1191, 0, 0.477], ["Sc", "4i", 0.1942, 0, 0.8544], ["Sc", "4i", 0.3699, 0, 0.853], ["Sc", "4i", 0.466, 0, 0.265], ["Cu", "4i", 0.2548, 0, 0.3746], ["Ga", "2a", 0, 0, 0]], "relaxed_in": "r²SCAN", "starting_structure": "a calculated one from the Alexandria database"}, "ground_state": {"method": "r²SCAN", "program": "dft", "energy_above_hull_meV_per_atom": 97, "magnetic_order": "antiferromagnetic", "kind_of_order_is_decided_in_this_method": false}, "notes_on_the_results": {"notes": ["By Löwdin's projections in the DFT code, Cu's d orbitals hold 9.71 electrons, and dxy + dx²−y² − (dxz + dyz)/2 − dz² is −0.02, with z along the axis of Vzz. These counts move charge from anions to cations, so they compare only between sites with like neighbours, and to about 0.03 electron. A positive imbalance makes Vzz more positive, but uneven p orbitals, which aren't counted, often outweigh it.", "At Sc1, Sc2, Sc3, Sc4 and Ga, a coarser mesh of k-points may change the gradient by up to a quarter, or by 0.04 × 10²¹ V/m² where it is small.", "Where the asymmetry is near 1, Vzz's sign and axis say little.", "The remaining notes are on the crystal's structure and ground state.", "The magnetic order is undecided, since the lowest states are too close to rank with confidence. DFT often gives a metal weak moments that the real one lacks, so this one's may not be real."]}, "run_times": {"this_property": ["r²SCAN single point with electric field gradients (22 atoms, 400 k-points, spin-polarised): 7.0 min on 16 vCPUs (Intel Xeon).", "r²SCAN single point with electric field gradients on a coarser k-mesh as a check (22 atoms, 225 k-points, spin-polarised): 2.8 min on 16 vCPUs (Intel Xeon).", "r²SCAN single point, 2 runs (22 atoms, 240 k-points, spin-polarised): 5.2 to 5.8 min each on 16 vCPUs (AMD EPYC).", "Together these used 5.6 vCPU-hours."]}}